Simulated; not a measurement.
{"formula": "CuGa2AsS2", "space_group": "I-4m2", "property": "point defect", "of": {"defect": "Mg on Ga's site"}, "method": {"name": "r²SCAN supercell at one k-point, searched from several starting structures in PBEsol, corrected for its size, and set against HSE06's band edges", "program": "VASP 6.6.1, with our DFT code for the band edges and the permittivity, and pydefect 0.10.1 for the correction", "known_error": "Twenty-four acceptors' levels were 0.26 eV from measured ones on average, and mostly too deep; formation energies were 0.5 eV off for Schottky and Frenkel pairs, nearly all in halides, and a like calculation of neutral oxygen vacancies was 0.8 eV off."}, "notes": ["Only the nearest neighbours are listed, so longer bonds may be left out.", "The remaining notes are on the crystal's structure and ground state.", "r²SCAN puts Cu's and Ag's filled d levels too high, so such a compound's gap is typically 0.6 to 1.1 eV too narrow, and can close."], "caution": "Some of these results are doubtful; see the notes after them.", "structure": {"cell": {"a": 3.841, "c": 16.24}, "sites": [["Cu", "2a", 0, 0, 0], ["Ga", "4e", 0, 0, 0.3393], ["As", "2c", 0, 0.5, 0.25], ["S", "4f", 0, 0.5, 0.5782]], "relaxed_in": "r²SCAN", "starting_structure": "a calculated one, made by putting other elements into a structure from the Materials Project or the Crystallography Open Database and relaxing it with the learned potential PET-OMat"}, "values": {"host_band_gap_eV": 1.16, "stable_charges": [0, -1], "transition_levels": [{"charges": "0/-1", "above_valence_band_eV": 0.07, "below_conduction_band_eV": 1.09, "kind": "shallow acceptor"}], "formation_energy_with_fermi_level_at_valence_band_top_eV": {"0": 1.3, "-1": 1.38}, "formation_energy_with_fermi_level_in_mid_gap_eV": 0.8, "growth_for_these_energies": {"favours_the_defect": "most", "chemical_potentials_from_elements_at_0_K_eV": {"Mg": -2.38, "Ga": -0.9}, "in_equilibrium_with": ["the phases into which the crystal would decompose, in its place", "elemental Cu", "solid GaAs from the Materials Project", "solid CuGaS₂ from the Materials Project", "solid CuAs₁₀ (structure by analogy)", "solid MgS from the Materials Project"]}}, "ground_state": {"method": "r²SCAN", "program": "our DFT code", "energy_above_hull_meV_per_atom": 39, "magnetic_order": "none"}, "notes_on_the_results": {"notes": ["Charges from +1 to −1 were calculated, in a supercell of 54 atoms whose images lie 11.5 Å apart. There, at one mean-value k-point, away from Γ, VASP relaxed seven defect structures with PBEsol, and then, with r²SCAN, the best at each charge that the defect held. A relaxation stops, often at its first step in the second functional, once it is predicted to gain under 4 meV more in the first or 8 meV in the second, and that gain is counted. One that runs out of steps may have up to 50 meV left. The size correction (after Kumagai and Oba) uses a static permittivity of 9.9 to 11.4 by axis, from our DFT code's perturbation theory with r²SCAN. That functional gives this crystal a direct gap of only 0.40 eV, so the permittivity is a rough one, from a coarse k-mesh that avoids the points of high symmetry.", "Aligned by the mean electrostatic potential, HSE06's valence-band top lies 0.57 eV below r²SCAN's, and its conduction-band bottom 0.19 eV above r²SCAN's, whose gap is 0.40 eV with the supercell's settings. Unless it is said below, a deep level stays put while those edges move, so its depth changes by that edge's shift.", "The level (0/−1) is shallow: no deeper state of its hole was found by a search that began in PBEsol, and a hydrogen-like model with a calculated band mass of 0.64 free-electron masses binds it by roughly 0.073 eV.", "At a charge of −1, it has 2 S at 2.38 Å and 2 As at 2.56 Å, where Ga had 2 S at 2.34 Å and 2 As at 2.41 Å, and lies 0.4 Å off the site.", "These energies put the crystal 39 meV per atom above its competing phases of other formulas, so it is taken as level with them, which narrows the chemical potentials' range or fixes them."]}, "run_times": {"this_property": ["Our DFT code, r²SCAN single point (6 atoms, 72 k-points): 6 s on 4 vCPUs (AMD EPYC).", "Our DFT code, HSE06 single point (6 atoms, 147 k-points): 26 s on 16 vCPUs (AMD EPYC).", "Our DFT code, r²SCAN single point with band energies (6 atoms, 144 k-points, bands at 4 k-points): 7 s on 4 vCPUs (AMD EPYC).", "Our DFT code, r²SCAN DFPT permittivity and Born charges with their ground state (6 atoms, 64 k-points): 2.8 min on 4 vCPUs (AMD EPYC).", "Our DFT code, r²SCAN DFPT Γ-point phonons with their ground state (6 atoms, 64 k-points): 12 min on 4 vCPUs (AMD EPYC).", "pydefect, finite-size charge corrections, 6 runs: 2 to 3 s each on 4 vCPUs (AMD EPYC), summing to 17 s.", "Its runs, timed or not, include those on the perfect crystal, and any on an element, but not those behind its hull of competing phases."]}}